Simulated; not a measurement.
{"material": "amorphous SiO₂/largely crystalline HfO₂ with an oxide layer of 50% Pa and 50% Ti, at 3.6×10¹⁴ cations/cm²", "family": "thinner and thicker dipole layers between amorphous silica and largely crystalline hafnia", "design": {"dopant": "Pa", "codopant": "Ti", "share": 50, "cations": 4}, "added_cations_1e14_per_cm2": {"Pa": 1.81, "Ti": 1.81}, "method": "Learned potentials made this structure. NEP89 quenched the two films, and PET-MAD relaxed them, and then, with every mass set to 25 u, melted the middle of the stack at 5000 K, held it at 3200 K for 4.5 ps, cooled it to 1400 K in 9 ps and then to 100 K, and relaxed it. r²SCAN at 500 eV (PAW, Γ point, dipole correction) then relaxed it for up to 12 steps, towards 0.12 eV/Å. Atoms tagged 0 stayed where the potentials put them, and those tagged 2 moved as one body. The undoped stacks' and crystalline oxides' values were calculated beforehand in the DFT code, with the same PAW files. A threshold shift is the vacuum step of a blank, which is the same stack with a layer of HfO₂, less this stack's. The blank's layer has as many cations as this one. What HSE06 adds to the blank is taken from a blank with eight. No cell was tested for whether bonds still join the silica to the hafnia.", "check_against_measurements": "At this dose the method failed its check. With La, Al and Y, mean shifts from the blank were 0.165 V off, where predicting no shift gives 0.166, though the three came out in the measured order. From the stack with no layer, which wasn't the check's zero, they were 0.05 V off. The measured values were interpolated or scaled from other doses, and the other elements and quantities are unchecked at this one. No measured shift was compared for Pa. Measured with Ti alone, in other stacks: about +0.25 V for 1 nm of its oxide (Maeng et al., Applied Physics Letters 96, 082905, 2010).", "limits": "There is no silicon channel, gate metal or fixed charge, and the layer was put at the interface by hand. The potentials have no explicit long-range electrostatics. PET-MAD's energies favour large dipoles more than r²SCAN's do, so it probably exaggerates differences between layers. The slab's free faces can set its gap. The melt's height is fixed by an assumed volume for each oxide, which the added thickness mostly repeats.", "note": "This is one small glass. Its step scatters from glass to glass by 0.6 to 1.2 V, depending on the layer, so only the mean of many is a prediction. A state's shares are as the DFT code divides it among the atoms, and another division would give other shares.", "zero_of_the_shifts": "The blank only adds HfO₂ to HfO₂, which should shift nothing, yet its vacuum step lies 0.21 ± 0.05 V from that of the stack with no layer, for an unknown cause. So the zero of these shifts is unsure by about that much, and those from the blank were mostly more negative than the measured ones. This layer's mean shift is negative from the blank and positive from the stack with no layer, so the calculation doesn't show which way it moves a threshold.", "threshold_shift_of_all_cells_V": {"mean": -0.113, "standard_error": 0.058, "cells": 128, "mean_from_the_stack_with_no_layer": 0.1}, "r2SCAN": {"vacuum_step_hafnia_less_silica_eV": -0.554, "slab_gap_eV": 2.55, "highest_filled_state_shares": {"O": 0.96, "Si": 0.0, "Hf": 0.04, "Ti": 0.0, "Pa": 0.0}, "lowest_empty_state_shares": {"O": 0.12, "Si": 0.0, "Hf": 0.02, "Ti": 0.01, "Pa": 0.85}, "threshold_shift_V": -0.445, "largest_force_left_eV_per_angstrom": 0.059, "dopants": {"Pa": {"effective_coordination_number": 5.08, "oxygen_bond_angstrom": 2.158, "share_of_its_oxygens_on_Si": 0.0, "share_of_its_oxygens_on_Hf": 0.92}, "Ti": {"effective_coordination_number": 4.86, "oxygen_bond_angstrom": 1.896, "share_of_its_oxygens_on_Si": 0.33, "share_of_its_oxygens_on_Hf": 0.67}}, "Si_O_Si_bridges": 43, "oxygens_on_one_Si": 10, "O_O_bonds": 0}, "structure_from_the_learned_potentials": {"cell_angstrom": [10.5, 10.5, 28.0], "elements": "O O Si O O O O Si Si O O Si O O O Si O O Si Si Si O O Si O O O Si O O Si Si O O O O O Si Si O O O Si Si O O Si O O Si O O O O O O O O O Si O Si Si O O O O Si Si O O Si O Hf O Hf O Hf Hf O O Hf Hf O O O O Hf O O O O O O O Hf O Hf O Hf O Hf O O Hf O O Hf O O O Hf O Hf O O O O O Hf O O O Hf O O O O Hf Hf O Hf Hf Hf O O O Hf O O O O O Hf O Ti O O O Pa O Pa O O Ti O O", "tags": "0111010001010011100100100000110011000100101011101110101000011010111101111122111211212222112221121111121221112222222211111211121212211212222112221111111111111", "positions_angstrom": [[2.293, 9.936, 7.218], [7.359, 3.099, 10.548], [5.843, 7.697, 12.136], [1.989, 3.029, 13.624], [10.026, 10.475, 7.424], [9.454, 8.408, 10.995], [7.614, 9.796, 6.115], [3.198, 8.731, 6.624], [0.568, 2.601, 8.691], [4.418, 0.761, 13.349], [9.346, 1.275, 5.327], [4.565, 10.454, 11.934], [1.461, 1.271, 8.699], [9.196, 4.045, 5.458], [8.948, 1.716, 12.118], [6.429, 6.218, 9.816], [7.463, 7.676, 12.484], [6.15, 9.936, 8.27], [1.002, 10.329, 8.118], [0.157, 6.127, 13.606], [3.392, 6.002, 7.5], [3.493, 7.612, 7.777], [9.654, 6.116, 12.325], [0.441, 7.893, 5.824], [5.853, 1.203, 6.309], [0.282, 7.858, 7.465], [1.754, 5.787, 7.567], [6.083, 5.442, 6.766], [7.999, 6.333, 10.249], [5.498, 0.392, 10.725], [0.398, 6.431, 8.276], [9.341, 2.633, 6.247], [10.072, 5.065, 14.699], [4.36, 2.952, 10.281], [2.081, 8.043, 5.552], [0.166, 2.857, 7.15], [4.703, 9.292, 6.142], [3.175, 3.993, 9.846], [6.062, 10.117, 6.654], [10.09, 9.16, 5.243], [5.762, 5.011, 10.641], [6.029, 2.026, 8.769], [2.658, 4.41, 12.983], [9.2, 10.286, 6.018], [0.864, 9.414, 9.451], [1.677, 3.633, 9.308], [1.901, 9.618, 12.414], [9.614, 5.577, 7.68], [0.672, 0.112, 12.578], [5.809, 3.416, 10.969], [9.797, 2.553, 9.687], [6.267, 6.156, 8.209], [4.541, 9.776, 17.222], [4.55, 5.86, 6.299], [3.061, 10.229, 11.441], [10.116, 6.56, 5.312], [7.469, 5.895, 5.993], [5.995, 3.833, 6.77], [8.076, 2.392, 7.227], [6.42, 0.567, 9.41], [5.213, 9.112, 12.618], [9.087, 5.544, 6.103], [8.561, 2.012, 10.593], [3.85, 4.76, 8.47], [1.479, 8.223, 11.699], [2.833, 4.588, 11.36], [5.712, 7.527, 10.522], [0.471, 8.249, 10.454], [6.465, 2.39, 7.252], [1.688, 5.673, 13.348], [0.536, 6.734, 9.822], [8.658, 7.099, 11.515], [4.829, 5.738, 16.431], [8.014, 2.93, 16.309], [4.671, 0.661, 20.748], [8.163, 1.923, 22.327], [9.821, 2.09, 15.145], [1.515, 2.274, 15.458], [2.679, 0.294, 17.803], [6.409, 3.074, 22.756], [6.554, 3.651, 15.005], [4.272, 9.8, 15.035], [9.909, 4.508, 21.225], [6.36, 2.899, 17.641], [4.67, 5.911, 20.742], [9.916, 0.632, 22.701], [1.159, 0.666, 20.743], [4.665, 7.17, 22.324], [3.701, 2.986, 15.884], [2.792, 0.605, 15.728], [9.918, 8.324, 22.754], [8.166, 8.639, 20.941], [4.668, 8.638, 20.935], [6.735, 9.83, 18.949], [1.204, 9.209, 17.194], [4.664, 1.923, 22.327], [8.132, 9.909, 13.977], [4.713, 7.623, 17.342], [7.529, 6.325, 14.905], [4.994, 2.492, 14.279], [7.961, 0.644, 9.881], [1.16, 1.923, 22.326], [9.789, 9.614, 19.008], [1.16, 3.39, 20.934], [1.162, 7.174, 22.321], [2.694, 9.428, 19.187], [2.51, 9.228, 13.866], [8.078, 8.187, 18.735], [6.419, 0.632, 22.699], [4.662, 3.385, 20.932], [2.912, 5.881, 22.686], [9.916, 9.76, 21.227], [8.158, 5.916, 20.744], [2.911, 4.504, 21.222], [8.16, 3.389, 20.936], [1.154, 5.914, 20.741], [5.748, 2.907, 12.488], [3.209, 6.929, 18.431], [6.452, 7.207, 18.207], [9.598, 0.641, 13.644], [0.906, 6.758, 16.603], [2.913, 8.321, 22.752], [4.143, 1.641, 18.243], [6.012, 0.758, 17.689], [8.57, 8.753, 16.805], [6.413, 5.881, 22.7], [5.181, 6.618, 13.082], [6.413, 8.322, 22.757], [5.741, 5.574, 14.663], [6.418, 9.756, 21.23], [8.171, 0.665, 20.745], [9.921, 10.49, 17.172], [7.772, 8.284, 15.035], [6.411, 4.508, 21.226], [9.095, 4.255, 17.191], [9.91, 3.075, 22.754], [2.913, 0.632, 22.694], [8.164, 7.171, 22.328], [2.912, 3.072, 22.752], [0.127, 10.05, 15.244], [5.671, 0.946, 15.614], [1.165, 8.64, 20.93], [9.909, 5.882, 22.696], [2.916, 9.756, 21.227], [1.383, 3.939, 16.519], [1.358, 8.476, 15.407], [2.895, 4.26, 19.045], [3.21, 8.149, 15.836], [0.947, 1.343, 17.407], [4.226, 3.814, 17.736], [9.79, 6.974, 18.799], [1.259, 7.564, 18.753], [0.098, 7.618, 14.263], [5.832, 8.413, 15.438], [0.052, 5.118, 16.425], [8.133, 1.074, 17.115], [4.1, 4.408, 13.794]]}, "structure_after_r2SCAN": {"cell_angstrom": [10.5, 10.5, 28.0], "elements": "O O Si O O O O Si Si O O Si O O O Si O O Si Si Si O O Si O O O Si O O Si Si O O O O O Si Si O O O Si Si O O Si O O Si O O O O O O O O O Si O Si Si O O O O Si Si O O Si O Hf O Hf O Hf Hf O O Hf Hf O O O O Hf O O O O O O O Hf O Hf O Hf O Hf O O Hf O O Hf O O O Hf O Hf O O O O O Hf O O O Hf O O O O Hf Hf O Hf Hf Hf O O O Hf O O O O O Hf O Ti O O O Pa O Pa O O Ti O O", "tags": "0111010001010011100100100000110011000100101011101110101000011010111101111122111211212222112221121111121221112222222211111211121212211212222112221111111111111", "positions_angstrom": [[2.293, 9.936, 7.218], [7.323, 3.262, 10.423], [5.77, 7.907, 12.066], [1.924, 3.273, 13.544], [10.026, 10.475, 7.424], [9.418, 8.51, 10.869], [7.614, 9.796, 6.115], [3.198, 8.731, 6.624], [0.568, 2.601, 8.691], [4.338, 1.008, 13.241], [9.346, 1.275, 5.327], [4.453, 10.631, 11.874], [1.461, 1.271, 8.699], [9.196, 4.045, 5.458], [8.875, 2.001, 12.099], [6.366, 6.326, 9.812], [7.393, 7.954, 12.397], [6.15, 9.936, 8.27], [1.002, 10.329, 8.118], [0.12, 6.38, 13.575], [3.392, 6.002, 7.5], [3.493, 7.612, 7.777], [9.566, 6.329, 12.338], [0.441, 7.893, 5.824], [5.853, 1.203, 6.309], [0.282, 7.858, 7.465], [1.754, 5.787, 7.567], [6.083, 5.442, 6.766], [7.921, 6.444, 10.269], [5.444, 0.446, 10.683], [0.398, 6.431, 8.276], [9.341, 2.633, 6.247], [10.05, 5.369, 14.72], [4.344, 3.02, 10.312], [2.081, 8.043, 5.552], [0.166, 2.857, 7.15], [4.703, 9.292, 6.142], [3.155, 4.04, 9.839], [6.062, 10.117, 6.654], [10.09, 9.16, 5.243], [5.674, 5.14, 10.639], [6.029, 2.026, 8.769], [2.608, 4.638, 12.903], [9.2, 10.286, 6.018], [0.914, 9.405, 9.425], [1.676, 3.631, 9.302], [1.79, 9.797, 12.33], [9.614, 5.577, 7.68], [0.525, 0.256, 12.426], [5.797, 3.549, 10.944], [9.776, 2.597, 9.651], [6.267, 6.156, 8.209], [4.501, 10.095, 17.143], [4.55, 5.86, 6.299], [2.957, 10.406, 11.363], [10.116, 6.56, 5.312], [7.469, 5.895, 5.993], [5.995, 3.833, 6.77], [8.076, 2.392, 7.227], [6.409, 0.582, 9.409], [5.074, 9.285, 12.582], [9.087, 5.544, 6.103], [8.507, 2.154, 10.555], [3.85, 4.76, 8.47], [1.422, 8.34, 11.702], [2.791, 4.756, 11.28], [5.639, 7.666, 10.457], [0.455, 8.276, 10.43], [6.465, 2.39, 7.252], [1.634, 5.899, 13.263], [0.531, 6.753, 9.823], [8.581, 7.28, 11.484], [4.804, 6.058, 16.389], [8.008, 3.253, 16.212], [4.67, 1.163, 20.647], [8.162, 2.425, 22.226], [9.772, 2.384, 15.077], [1.472, 2.631, 15.414], [2.653, 0.648, 17.673], [6.408, 3.576, 22.655], [6.501, 3.927, 14.942], [4.214, 10.087, 14.936], [9.908, 5.01, 21.124], [6.323, 3.217, 17.549], [4.67, 6.413, 20.642], [9.915, 1.134, 22.6], [1.159, 1.168, 20.643], [4.664, 7.672, 22.223], [3.637, 3.325, 15.831], [2.755, 0.937, 15.595], [9.918, 8.826, 22.653], [8.166, 9.141, 20.84], [4.667, 9.14, 20.835], [6.727, 10.206, 18.865], [1.192, 9.559, 17.101], [4.663, 2.425, 22.226], [8.075, 10.192, 13.903], [4.677, 7.955, 17.274], [7.476, 6.619, 14.846], [4.933, 2.734, 14.216], [7.926, 0.726, 9.944], [1.16, 2.426, 22.225], [9.817, 9.931, 18.903], [1.159, 3.892, 20.834], [1.162, 7.676, 22.22], [2.655, 9.848, 19.096], [2.418, 9.509, 13.794], [8.072, 8.504, 18.699], [6.419, 1.135, 22.598], [4.662, 3.887, 20.831], [2.912, 6.383, 22.586], [9.915, 10.262, 21.127], [8.158, 6.418, 20.643], [2.911, 5.006, 21.121], [8.16, 3.891, 20.836], [1.154, 6.416, 20.64], [5.807, 3.069, 12.466], [3.143, 7.346, 18.358], [6.437, 7.576, 18.129], [9.554, 0.897, 13.58], [0.898, 7.119, 16.557], [2.912, 8.823, 22.652], [4.104, 1.988, 18.127], [5.978, 1.082, 17.597], [8.515, 9.085, 16.74], [6.413, 6.383, 22.599], [5.153, 6.812, 13.014], [6.412, 8.825, 22.657], [5.711, 5.829, 14.619], [6.418, 10.258, 21.129], [8.17, 1.168, 20.645], [9.87, 10.817, 17.057], [7.714, 8.582, 14.98], [6.411, 5.01, 21.126], [9.021, 4.585, 17.147], [9.91, 3.577, 22.653], [2.912, 1.134, 22.594], [8.164, 7.673, 22.227], [2.911, 3.574, 22.651], [0.072, 10.332, 15.162], [5.619, 1.22, 15.513], [1.165, 9.142, 20.829], [9.909, 6.384, 22.596], [2.916, 10.258, 21.126], [1.316, 4.278, 16.504], [1.32, 8.758, 15.344], [2.925, 4.67, 18.949], [3.175, 8.46, 15.758], [0.9, 1.668, 17.295], [4.241, 4.139, 17.664], [9.774, 7.276, 18.648], [1.212, 8.018, 18.703], [0.077, 7.886, 14.189], [5.784, 8.723, 15.365], [0.008, 5.48, 16.453], [8.089, 1.399, 17.017], [4.056, 4.632, 13.688]]}, "run_times": ["melt and quench of 2 cells with the learned potential PET-MAD, 64 runs (157 atoms): 2,881 to 5,072 s each on 4 vCPUs (AMD EPYC, Intel Xeon).", "r²SCAN relaxation, 128 runs (157 atoms): 194 to 1,286 s each on 16 vCPUs (AMD EPYC, Intel Xeon).", "HSE06 single point, 4 runs (157 atoms): 409 to 692 s each on 16 vCPUs (AMD EPYC)."]}